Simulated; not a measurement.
{"material": "amorphous Mg₀.₆La₀.₄O₁.₂ on GaN", "family": "amorphous insulators on GaN and silicon carbide", "design": {"channel": "GaN", "host": "Mg", "guest": "La", "share": 0.4, "nitrogen": 0}, "what": "one periodic stack of amorphous Mg₀.₆La₀.₄O₁.₂ and GaN(0001), with two interfaces", "formula": "Ga120La20Mg30H18N120O69", "method": "Quenched from the melt with the learned potential PET-MAD, and partly relaxed in r²SCAN with the channel's inner planes held. The barriers use this stack's line-up, HSE06 edges for the channel, and dielectric-dependent PBE0 edges for the vibrating glass. The channel is two mirrored halves, whose backs are capped with hydrogen and face each other across a gap.", "check_against_measurements": {"summary": "Barriers for holes were compared with 18 photoemission values from three groups, mostly of simple oxides on GaN. A change of insulator within one group's values was 0.63 eV off, against 1.03 eV for predicting no change, but among the metal oxides alone it was hardly better than predicting no change. Barriers for electrons failed the same check (1.6 eV off, no better than no change), and oxynitrides, the interface's own dipole and the other properties are unchecked.", "properties": {"barrier for holes": {"bar": "missed, with an error in a change of 0.63 eV, where 0.5 was allowed and predicting no change gives 1.03", "least_change_taken_as_resolved": "0.65 eV"}}, "failed": {"barrier for electrons": "an error in a change of 1.63 eV, against a bar of 0.50 and 1.60 for predicting no change"}}, "known_limit": "Against 12 measured cases on GaN and SiC, ten of this method's conduction edges were within about 0.8 eV, as often high as low. MgO's was about 3 eV too low, and that of an oxide of Al and Ti 1.5 eV too high. So a change in the barrier for electrons between insulators was no better than predicting none.", "caveats": ["By our own rule, a cell is partly crystallised if its cations' strongest Bragg peak is over half a perfect crystal's. Glassy ones have 0.15 to 0.4 of it, and some lie between.", "The hybrid's gaps of these glasses can miss those of real films by about 2 eV either way. Silica's is 9.9 eV against a measured 8.9 (Afanas'ev and Stesmans, 2000), and MgO's barriers on GaN are 2.3 eV for holes and 0.1 for electrons, against a measured 1.2 and 2.8 (Supardan and colleagues, 2019)."], "why_null": "On GaN, this method put the conduction edge about 3 eV too low for MgO, and 1.5 eV too high for an oxide of Al and Ti, so it gives no barrier for electrons for insulators like those.", "against_photoemission": "This very pair wasn't compared. In the check's MgO on GaN, the insulator's conduction edge over the channel's valence edge is 2.91 eV below one group's measured value, and the barrier for holes is 1.12 eV above one group's measured value. This design may miss by another amount.", "quench_ps": 14.1, "partly_crystallised": false, "strongest_bragg_peak_of_the_cations": 0.333, "barriers_ev": {"electrons": null, "holes": 1.065}, "r2scan_gap_at_one_k_point_ev": 2.194, "largest_force_left_ev_angstrom": 0.088, "structure_from_learned_potential": {"lattice_angstrom": [[9.567, 5.524, 0.0], [-9.567, 5.524, 0.0], [0.0, 0.0, 46.711]], "sites_fractional": [["Ga", 0.0044, 0.5017, 0.6026], ["Ga", 0.1728, 0.8393, 0.6033], ["Ga", 0.9938, 0.9913, 0.5903], ["Ga", 0.1813, 0.326, 0.6006], ["Ga", 0.3279, 0.6594, 0.6002], ["Ga", 0.3231, 0.172, 0.5993], ["Ga", 0.5078, 0.5026, 0.6], ["Ga", 0.6654, 0.8287, 0.6009], ["Ga", 0.5014, 0.9992, 0.6042], ["Ga", 0.6649, 0.3266, 0.6], ["Ga", 0.8368, 0.6628, 0.6023], ["Ga", 0.8359, 0.1658, 0.6032], ["N", 0.1663, 0.6697, 0.5875], ["N", 0.337, 0.0078, 0.5888], ["N", 0.1576, 0.1573, 0.5826], ["N", 0.3377, 0.496, 0.5861], ["N", 0.4972, 0.8302, 0.5879], ["N", 0.4987, 0.3312, 0.587], ["N", 0.6744, 0.6675, 0.5866], ["N", 0.8295, 0.9979, 0.5869], ["N", 0.6689, 0.1612, 0.5875], ["N", 0.8345, 0.4952, 0.5876], ["N", 0.0024, 0.8285, 0.5866], ["N", 0.0097, 0.3328, 0.59], ["Ga", 0.1664, 0.667, 0.5456], ["Ga", 0.3344, 0.0007, 0.5462], ["Ga", 0.1675, 0.1676, 0.542], ["Ga", 0.3342, 0.4999, 0.5448], ["Ga", 0.4992, 0.8333, 0.5459], ["Ga", 0.5004, 0.3335, 0.5449], ["Ga", 0.668, 0.6669, 0.5451], ["Ga", 0.83, 0.0002, 0.5442], ["Ga", 0.6663, 0.1651, 0.5458], ["Ga", 0.8337, 0.4993, 0.5457], ["Ga", 0.0005, 0.8295, 0.5442], ["Ga", 0.0013, 0.3334, 0.5465], ["N", 0.0, 0.5, 0.5314], ["N", 0.1667, 0.8333, 0.5314], ["N", 0.0, 0.0, 0.5314], ["N", 0.1667, 0.3333, 0.5314], ["N", 0.3333, 0.6667, 0.5314], ["N", 0.3333, 0.1667, 0.5314], ["N", 0.5, 0.5, 0.5314], ["N", 0.6667, 0.8333, 0.5314], ["N", 0.5, 0.0, 0.5314], ["N", 0.6667, 0.3333, 0.5314], ["N", 0.8333, 0.6667, 0.5314], ["N", 0.8333, 0.1667, 0.5314], ["Ga", 0.0, 0.5, 0.4895], ["Ga", 0.1667, 0.8333, 0.4895], ["Ga", 0.0, 0.0, 0.4895], ["Ga", 0.1667, 0.3333, 0.4895], ["Ga", 0.3333, 0.6667, 0.4895], ["Ga", 0.3333, 0.1667, 0.4895], ["Ga", 0.5, 0.5, 0.4895], ["Ga", 0.6667, 0.8333, 0.4895], ["Ga", 0.5, 0.0, 0.4895], ["Ga", 0.6667, 0.3333, 0.4895], ["Ga", 0.8333, 0.6667, 0.4895], ["Ga", 0.8333, 0.1667, 0.4895], ["N", 0.1667, 0.6667, 0.4758], ["N", 0.3333, 1.0, 0.4758], ["N", 0.1667, 0.1667, 0.4758], ["N", 0.3333, 0.5, 0.4758], ["N", 0.5, 0.8333, 0.4758], ["N", 0.5, 0.3333, 0.4758], ["N", 0.6667, 0.6667, 0.4758], ["N", 0.8333, 1.0, 0.4758], ["N", 0.6667, 0.1667, 0.4758], ["N", 0.8333, 0.5, 0.4758], ["N", 0.0, 0.8333, 0.4758], ["N", 1.0, 0.3333, 0.4758], ["Ga", 0.1667, 0.6667, 0.4339], ["Ga", 0.3333, 1.0, 0.4339], ["Ga", 0.1667, 0.1667, 0.4339], ["Ga", 0.3333, 0.5, 0.4339], ["Ga", 0.5, 0.8333, 0.4339], ["Ga", 0.5, 0.3333, 0.4339], ["Ga", 0.6667, 0.6667, 0.4339], ["Ga", 0.8333, 1.0, 0.4339], ["Ga", 0.6667, 0.1667, 0.4339], ["Ga", 0.8333, 0.5, 0.4339], ["Ga", 0.0, 0.8333, 0.4339], ["Ga", 1.0, 0.3333, 0.4339], ["N", 0.0, 0.5, 0.4202], ["N", 0.1667, 0.8333, 0.4202], ["N", 0.0, 0.0, 0.4202], ["N", 0.1667, 0.3333, 0.4202], ["N", 0.3333, 0.6667, 0.4202], ["N", 0.3333, 0.1667, 0.4202], ["N", 0.5, 0.5, 0.4202], ["N", 0.6667, 0.8333, 0.4202], ["N", 0.5, 0.0, 0.4202], ["N", 0.6667, 0.3333, 0.4202], ["N", 0.8333, 0.6667, 0.4202], ["N", 0.8333, 0.1667, 0.4202], ["Ga", 0.0, 0.5, 0.3783], ["Ga", 0.1667, 0.8333, 0.3783], ["Ga", 0.0, 0.0, 0.3783], ["Ga", 0.1667, 0.3333, 0.3783], ["Ga", 0.3333, 0.6667, 0.3783], ["Ga", 0.3333, 0.1667, 0.3783], ["Ga", 0.5, 0.5, 0.3783], ["Ga", 0.6667, 0.8333, 0.3783], ["Ga", 0.5, 0.0, 0.3783], ["Ga", 0.6667, 0.3333, 0.3783], ["Ga", 0.8333, 0.6667, 0.3783], ["Ga", 0.8333, 0.1667, 0.3783], ["N", 0.1667, 0.6667, 0.3646], ["N", 0.3333, 1.0, 0.3646], ["N", 0.1667, 0.1667, 0.3646], ["N", 0.3333, 0.5, 0.3646], ["N", 0.5, 0.8333, 0.3646], ["N", 0.5, 0.3333, 0.3646], ["N", 0.6667, 0.6667, 0.3646], ["N", 0.8333, 1.0, 0.3646], ["N", 0.6667, 0.1667, 0.3646], ["N", 0.8333, 0.5, 0.3646], ["N", 0.0, 0.8333, 0.3646], ["N", 1.0, 0.3333, 0.3646], ["H", 0.3333, 1.0, 0.3427], ["H", 0.1667, 0.1667, 0.3427], ["H", 0.3333, 0.5, 0.3427], ["H", 0.5, 0.8333, 0.3427], ["H", 0.6667, 0.6667, 0.3427], ["H", 0.6667, 0.1667, 0.3427], ["H", 0.8333, 0.5, 0.3427], ["H", 0.0, 0.8333, 0.3427], ["H", 1.0, 0.3333, 0.3427], ["Ga", 0.0002, 0.5024, 0.9974], ["Ga", 0.162, 0.8303, 0.9999], ["Ga", 0.003, 0.0006, 0.0016], ["Ga", 0.1645, 0.3335, 0.0019], ["Ga", 0.3308, 0.6721, 0.001], ["Ga", 0.3357, 0.167, 0.0003], ["Ga", 0.5003, 0.4984, 0.9986], ["Ga", 0.6628, 0.8319, 0.0012], ["Ga", 0.502, 0.9996, 0.0006], ["Ga", 0.6656, 0.3337, 0.9982], ["Ga", 0.828, 0.6652, 0.998], ["Ga", 0.8324, 0.1663, 0.0003], ["N", 0.161, 0.6652, 0.0141], ["N", 0.3314, 0.9982, 0.0136], ["N", 0.1691, 0.1683, 0.0141], ["N", 0.3338, 0.5014, 0.0131], ["N", 0.4989, 0.8338, 0.0149], ["N", 0.5006, 0.3336, 0.0132], ["N", 0.6638, 0.6644, 0.0134], ["N", 0.8344, 0.0009, 0.0137], ["N", 0.6683, 0.1692, 0.0136], ["N", 0.8327, 0.5006, 0.012], ["N", 0.9952, 0.8303, 0.0136], ["N", 0.9977, 0.3348, 0.0132], ["Ga", 0.1654, 0.6661, 0.0556], ["Ga", 0.333, 0.9995, 0.0554], ["Ga", 0.1674, 0.1669, 0.056], ["Ga", 0.3344, 0.5007, 0.0553], ["Ga", 0.4998, 0.8335, 0.0562], ["Ga", 0.5006, 0.3337, 0.0553], ["Ga", 0.6666, 0.6659, 0.0553], ["Ga", 0.8334, 0.0003, 0.0557], ["Ga", 0.667, 0.1675, 0.0554], ["Ga", 0.8336, 0.5002, 0.0545], ["Ga", 0.9991, 0.8321, 0.0554], ["Ga", 0.9994, 0.3342, 0.0554], ["N", 0.0, 0.5, 0.0693], ["N", 0.1667, 0.8333, 0.0693], ["N", 0.0, 0.0, 0.0693], ["N", 0.1667, 0.3333, 0.0693], ["N", 0.3333, 0.6667, 0.0693], ["N", 0.3333, 0.1667, 0.0693], ["N", 0.5, 0.5, 0.0693], ["N", 0.6667, 0.8333, 0.0693], ["N", 0.5, 0.0, 0.0693], ["N", 0.6667, 0.3333, 0.0693], ["N", 0.8333, 0.6667, 0.0693], ["N", 0.8333, 0.1667, 0.0693], ["Ga", 0.0, 0.5, 0.1112], ["Ga", 0.1667, 0.8333, 0.1112], ["Ga", 0.0, 0.0, 0.1112], ["Ga", 0.1667, 0.3333, 0.1112], ["Ga", 0.3333, 0.6667, 0.1112], ["Ga", 0.3333, 0.1667, 0.1112], ["Ga", 0.5, 0.5, 0.1112], ["Ga", 0.6667, 0.8333, 0.1112], ["Ga", 0.5, 0.0, 0.1112], ["Ga", 0.6667, 0.3333, 0.1112], ["Ga", 0.8333, 0.6667, 0.1112], ["Ga", 0.8333, 0.1667, 0.1112], ["N", 0.1667, 0.6667, 0.1249], ["N", 0.3333, 1.0, 0.1249], ["N", 0.1667, 0.1667, 0.1249], ["N", 0.3333, 0.5, 0.1249], ["N", 0.5, 0.8333, 0.1249], ["N", 0.5, 0.3333, 0.1249], ["N", 0.6667, 0.6667, 0.1249], ["N", 0.8333, 1.0, 0.1249], ["N", 0.6667, 0.1667, 0.1249], ["N", 0.8333, 0.5, 0.1249], ["N", 0.0, 0.8333, 0.1249], ["N", 1.0, 0.3333, 0.1249], ["Ga", 0.1667, 0.6667, 0.1668], ["Ga", 0.3333, 1.0, 0.1668], ["Ga", 0.1667, 0.1667, 0.1668], ["Ga", 0.3333, 0.5, 0.1668], ["Ga", 0.5, 0.8333, 0.1668], ["Ga", 0.5, 0.3333, 0.1668], ["Ga", 0.6667, 0.6667, 0.1668], ["Ga", 0.8333, 1.0, 0.1668], ["Ga", 0.6667, 0.1667, 0.1668], ["Ga", 0.8333, 0.5, 0.1668], ["Ga", 0.0, 0.8333, 0.1668], ["Ga", 1.0, 0.3333, 0.1668], ["N", 0.0, 0.5, 0.1805], ["N", 0.1667, 0.8333, 0.1805], ["N", 0.0, 0.0, 0.1805], ["N", 0.1667, 0.3333, 0.1805], ["N", 0.3333, 0.6667, 0.1805], ["N", 0.3333, 0.1667, 0.1805], ["N", 0.5, 0.5, 0.1805], ["N", 0.6667, 0.8333, 0.1805], ["N", 0.5, 0.0, 0.1805], ["N", 0.6667, 0.3333, 0.1805], ["N", 0.8333, 0.6667, 0.1805], ["N", 0.8333, 0.1667, 0.1805], ["Ga", 0.0, 0.5, 0.2224], ["Ga", 0.1667, 0.8333, 0.2224], ["Ga", 0.0, 0.0, 0.2224], ["Ga", 0.1667, 0.3333, 0.2224], ["Ga", 0.3333, 0.6667, 0.2224], ["Ga", 0.3333, 0.1667, 0.2224], ["Ga", 0.5, 0.5, 0.2224], ["Ga", 0.6667, 0.8333, 0.2224], ["Ga", 0.5, 0.0, 0.2224], ["Ga", 0.6667, 0.3333, 0.2224], ["Ga", 0.8333, 0.6667, 0.2224], ["Ga", 0.8333, 0.1667, 0.2224], ["N", 0.1667, 0.6667, 0.2361], ["N", 0.3333, 1.0, 0.2361], ["N", 0.1667, 0.1667, 0.2361], ["N", 0.3333, 0.5, 0.2361], ["N", 0.5, 0.8333, 0.2361], ["N", 0.5, 0.3333, 0.2361], ["N", 0.6667, 0.6667, 0.2361], ["N", 0.8333, 1.0, 0.2361], ["N", 0.6667, 0.1667, 0.2361], ["N", 0.8333, 0.5, 0.2361], ["N", 0.0, 0.8333, 0.2361], ["N", 1.0, 0.3333, 0.2361], ["H", 0.3333, 1.0, 0.2579], ["H", 0.1667, 0.1667, 0.2579], ["H", 0.3333, 0.5, 0.2579], ["H", 0.5, 0.8333, 0.2579], ["H", 0.6667, 0.6667, 0.2579], ["H", 0.6667, 0.1667, 0.2579], ["H", 0.8333, 0.5, 0.2579], ["H", 0.0, 0.8333, 0.2579], ["H", 1.0, 0.3333, 0.2579], ["Mg", 0.3078, 0.1693, 0.7191], ["La", 0.8295, 0.5019, 0.9263], ["O", 0.198, 0.7788, 0.7518], ["O", 0.3751, 0.5902, 0.9133], ["O", 0.6626, 0.8154, 0.64], ["O", 0.3159, 0.6676, 0.9625], ["Mg", 0.9981, 0.3254, 0.9431], ["O", 0.6615, 0.3285, 0.9584], ["O", 0.1574, 0.8367, 0.9604], ["O", 0.3431, 0.9438, 0.9092], ["O", 0.9867, 0.2264, 0.8411], ["O", 0.0546, 0.749, 0.8287], ["Mg", 0.1748, 0.1771, 0.9459], ["La", 0.4733, 0.3016, 0.9196], ["Mg", 0.9891, 0.8334, 0.9421], ["O", 0.0058, 0.7206, 0.9102], ["O", 0.8234, 0.5131, 0.8641], ["Mg", 0.1286, 0.9397, 0.8158], ["La", 0.8195, 0.3414, 0.6691], ["La", 0.2666, 0.4553, 0.8762], ["O", 0.1754, 0.5983, 0.872], ["La", 0.2504, 0.229, 0.7793], ["O", 0.7815, 0.9883, 0.7524], ["Mg", 0.067, 0.6586, 0.7233], ["O", 0.7961, 0.5298, 0.7776], ["O", 0.4913, 0.5735, 0.8527], ["La", 0.6662, 0.9736, 0.6742], ["Mg", 0.1023, 0.3866, 0.8136], ["La", 0.0823, 0.1179, 0.6715], ["O", 0.8727, 0.6775, 0.6408], ["Mg", 0.2144, 0.6165, 0.7644], ["O", 0.5816, 0.7431, 0.7995], ["La", 0.4779, 0.3277, 0.6654], ["Mg", 0.6736, 0.6111, 0.7865], ["O", 0.3847, 0.8859, 0.8312], ["O", 0.513, 0.6901, 0.6921], ["O", 0.5145, 0.9435, 0.7702], ["Mg", 0.368, 0.7341, 0.7081], ["O", 0.4876, 0.4919, 0.9586], ["Mg", 0.4144, 0.5284, 0.8118], ["O", 0.0213, 0.9827, 0.7867], ["O", 0.4564, 0.9394, 0.7064], ["O", 0.8625, 0.8967, 0.913], ["O", 0.822, 0.6688, 0.9581], ["La", 0.7565, 0.6902, 0.6786], ["O", 0.2617, 0.3412, 0.8253], ["O", 0.1184, 0.0175, 0.8549], ["O", 0.1149, 0.1239, 0.7256], ["O", 0.5054, 0.0112, 0.9619], ["O", 0.4992, 0.9869, 0.6435], ["La", 0.6194, 0.6928, 0.9261], ["La", 0.8602, 0.3281, 0.8626], ["O", 0.1824, 0.6659, 0.6899], ["La", 0.484, 0.0504, 0.8716], ["O", 0.7164, 0.2447, 0.7642], ["O", 0.4799, 0.4431, 0.78], ["La", 0.9288, 0.8879, 0.7393], ["Mg", 0.8403, 0.9917, 0.9483], ["Mg", 0.4771, 0.5643, 0.7269], ["O", 0.0083, 0.5134, 0.6426], ["Mg", 0.6527, 0.743, 0.8381], ["Mg", 0.4839, 0.6552, 0.652], ["Mg", 0.4354, 0.7976, 0.8018], ["O", 0.2966, 0.1016, 0.6809], ["La", 0.9885, 0.0955, 0.8813], ["O", 0.4247, 0.3732, 0.715], ["Mg", 0.199, 0.6972, 0.8359], ["O", 0.8154, 0.9171, 0.8485], ["La", 0.5299, 0.1271, 0.7999], ["La", 0.9908, 0.2603, 0.7304], ["O", 0.6398, 0.5177, 0.9032], ["La", 0.2175, 0.7059, 0.9209], ["Mg", 0.3673, 0.945, 0.7437], ["O", 0.4062, 0.141, 0.7503], ["O", 0.3929, 0.663, 0.7453], ["Mg", 0.8792, 0.5741, 0.8188], ["O", 0.7708, 0.1757, 0.7062], ["O", 0.9981, 0.4919, 0.957], ["O", 0.6778, 0.68, 0.7438], ["O", 0.236, 0.2401, 0.9059], ["O", 0.6916, 0.4354, 0.6939], ["O", 0.0866, 0.3262, 0.6832], ["Mg", 0.6648, 0.1602, 0.944], ["O", 0.7376, 0.6309, 0.8279], ["O", 0.9932, 0.3004, 0.902], ["Mg", 0.597, 0.8026, 0.7584], ["O", 0.6696, 0.8432, 0.9623], ["O", 0.0147, 0.0099, 0.9613], ["O", 0.1818, 0.864, 0.642], ["O", 0.0512, 0.2653, 0.7793], ["O", 0.2676, 0.5994, 0.8053], ["O", 0.3084, 0.6096, 0.6379], ["Mg", 0.8883, 0.4166, 0.7759], ["Mg", 0.0459, 0.7014, 0.6628], ["O", 0.6597, 0.2173, 0.904], ["O", 0.3307, 0.1606, 0.9598], ["Mg", 0.3351, 0.9915, 0.9492], ["O", 0.834, 0.1609, 0.959], ["O", 0.5356, 0.5221, 0.6394], ["O", 0.0305, 0.4837, 0.7449], ["O", 0.6748, 0.1416, 0.8361], ["O", 0.9577, 0.4459, 0.815], ["O", 0.4735, 0.2669, 0.8653], ["Mg", 0.343, 0.9527, 0.6692], ["La", 0.9342, 0.7705, 0.868], ["O", 0.2585, 0.254, 0.6311], ["Mg", 0.6646, 0.0764, 0.7414], ["Mg", 0.1617, 0.5134, 0.6649], ["Mg", 0.3234, 0.5065, 0.9511], ["O", 0.645, 0.3057, 0.6389], ["O", 0.1601, 0.3312, 0.9614], ["Mg", 0.6192, 0.48, 0.8597], ["Mg", 0.2935, 0.1962, 0.846], ["La", 0.6242, 0.3889, 0.7423], ["O", 0.8342, 0.1546, 0.6425], ["La", 0.8665, 0.0558, 0.8063], ["O", 0.8729, 0.939, 0.6899], ["O", 0.9609, 0.728, 0.7018], ["O", 0.3139, 0.1097, 0.8105]]}, "structure_after_r2scan": {"lattice_angstrom": [[9.567, 5.524, 0.0], [-9.567, 5.524, 0.0], [0.0, 0.0, 46.711]], "sites_fractional": [["Ga", 0.0039, 0.5023, 0.6026], ["Ga", 0.1736, 0.8395, 0.6032], ["Ga", 0.9952, 0.9924, 0.591], ["Ga", 0.1811, 0.3272, 0.6006], ["Ga", 0.3278, 0.6599, 0.6003], ["Ga", 0.3229, 0.173, 0.5999], ["Ga", 0.5078, 0.5031, 0.6004], ["Ga", 0.6656, 0.8292, 0.6011], ["Ga", 0.5013, 0.9996, 0.6043], ["Ga", 0.6642, 0.3266, 0.6003], ["Ga", 0.837, 0.6637, 0.6025], ["Ga", 0.8363, 0.1657, 0.6036], ["N", 0.1662, 0.6696, 0.5874], ["N", 0.3373, 0.0088, 0.5888], ["N", 0.1583, 0.1585, 0.5827], ["N", 0.3381, 0.4969, 0.5862], ["N", 0.4974, 0.8306, 0.5879], ["N", 0.4984, 0.3318, 0.5872], ["N", 0.6744, 0.668, 0.5867], ["N", 0.8303, 0.9982, 0.5871], ["N", 0.6696, 0.1618, 0.5877], ["N", 0.8338, 0.4954, 0.5878], ["N", 0.003, 0.8293, 0.5867], ["N", 0.0093, 0.3335, 0.59], ["Ga", 0.1664, 0.667, 0.5457], ["Ga", 0.3346, 0.0012, 0.5464], ["Ga", 0.1675, 0.1676, 0.5423], ["Ga", 0.3343, 0.5, 0.5449], ["Ga", 0.4992, 0.8334, 0.5461], ["Ga", 0.5002, 0.3336, 0.5452], ["Ga", 0.668, 0.6669, 0.5453], ["Ga", 0.8302, 0.0002, 0.5445], ["Ga", 0.6663, 0.1652, 0.546], ["Ga", 0.8335, 0.4993, 0.5459], ["Ga", 0.0006, 0.8297, 0.5445], ["Ga", 0.0014, 0.3336, 0.5467], ["N", 0.0, 0.5, 0.5314], ["N", 0.1667, 0.8333, 0.5314], ["N", 0.0, 0.0, 0.5314], ["N", 0.1667, 0.3333, 0.5314], ["N", 0.3333, 0.6667, 0.5314], ["N", 0.3333, 0.1667, 0.5314], ["N", 0.5, 0.5, 0.5314], ["N", 0.6667, 0.8333, 0.5314], ["N", 0.5, 0.0, 0.5314], ["N", 0.6667, 0.3333, 0.5314], ["N", 0.8333, 0.6667, 0.5314], ["N", 0.8333, 0.1667, 0.5314], ["Ga", 0.0, 0.5, 0.4895], ["Ga", 0.1667, 0.8333, 0.4895], ["Ga", 0.0, 0.0, 0.4895], ["Ga", 0.1667, 0.3333, 0.4895], ["Ga", 0.3333, 0.6667, 0.4895], ["Ga", 0.3333, 0.1667, 0.4895], ["Ga", 0.5, 0.5, 0.4895], ["Ga", 0.6667, 0.8333, 0.4895], ["Ga", 0.5, 0.0, 0.4895], ["Ga", 0.6667, 0.3333, 0.4895], ["Ga", 0.8333, 0.6667, 0.4895], ["Ga", 0.8333, 0.1667, 0.4895], ["N", 0.1667, 0.6667, 0.4758], ["N", 0.3333, 1.0, 0.4758], ["N", 0.1667, 0.1667, 0.4758], ["N", 0.3333, 0.5, 0.4758], ["N", 0.5, 0.8333, 0.4758], ["N", 0.5, 0.3333, 0.4758], ["N", 0.6667, 0.6667, 0.4758], ["N", 0.8333, 1.0, 0.4758], ["N", 0.6667, 0.1667, 0.4758], ["N", 0.8333, 0.5, 0.4758], ["N", 0.0, 0.8333, 0.4758], ["N", 1.0, 0.3333, 0.4758], ["Ga", 0.1667, 0.6667, 0.4339], ["Ga", 0.3333, 1.0, 0.4339], ["Ga", 0.1667, 0.1667, 0.4339], ["Ga", 0.3333, 0.5, 0.4339], ["Ga", 0.5, 0.8333, 0.4339], ["Ga", 0.5, 0.3333, 0.4339], ["Ga", 0.6667, 0.6667, 0.4339], ["Ga", 0.8333, 1.0, 0.4339], ["Ga", 0.6667, 0.1667, 0.4339], ["Ga", 0.8333, 0.5, 0.4339], ["Ga", 0.0, 0.8333, 0.4339], ["Ga", 1.0, 0.3333, 0.4339], ["N", 0.0, 0.5, 0.4202], ["N", 0.1667, 0.8333, 0.4202], ["N", 0.0, 0.0, 0.4202], ["N", 0.1667, 0.3333, 0.4202], ["N", 0.3333, 0.6667, 0.4202], ["N", 0.3333, 0.1667, 0.4202], ["N", 0.5, 0.5, 0.4202], ["N", 0.6667, 0.8333, 0.4202], ["N", 0.5, 0.0, 0.4202], ["N", 0.6667, 0.3333, 0.4202], ["N", 0.8333, 0.6667, 0.4202], ["N", 0.8333, 0.1667, 0.4202], ["Ga", 0.0, 0.5, 0.3783], ["Ga", 0.1667, 0.8333, 0.3783], ["Ga", 0.0, 0.0, 0.3783], ["Ga", 0.1667, 0.3333, 0.3783], ["Ga", 0.3333, 0.6667, 0.3783], ["Ga", 0.3333, 0.1667, 0.3783], ["Ga", 0.5, 0.5, 0.3783], ["Ga", 0.6667, 0.8333, 0.3783], ["Ga", 0.5, 0.0, 0.3783], ["Ga", 0.6667, 0.3333, 0.3783], ["Ga", 0.8333, 0.6667, 0.3783], ["Ga", 0.8333, 0.1667, 0.3783], ["N", 0.1667, 0.6667, 0.3646], ["N", 0.3333, 1.0, 0.3646], ["N", 0.1667, 0.1667, 0.3646], ["N", 0.3333, 0.5, 0.3646], ["N", 0.5, 0.8333, 0.3646], ["N", 0.5, 0.3333, 0.3646], ["N", 0.6667, 0.6667, 0.3646], ["N", 0.8333, 1.0, 0.3646], ["N", 0.6667, 0.1667, 0.3646], ["N", 0.8333, 0.5, 0.3646], ["N", 0.0, 0.8333, 0.3646], ["N", 1.0, 0.3333, 0.3646], ["H", 0.3333, 1.0, 0.3427], ["H", 0.1667, 0.1667, 0.3427], ["H", 0.3333, 0.5, 0.3427], ["H", 0.5, 0.8333, 0.3427], ["H", 0.6667, 0.6667, 0.3427], ["H", 0.6667, 0.1667, 0.3427], ["H", 0.8333, 0.5, 0.3427], ["H", 0.0, 0.8333, 0.3427], ["H", 1.0, 0.3333, 0.3427], ["Ga", 0.0003, 0.5045, 0.9974], ["Ga", 0.1622, 0.832, 0.9999], ["Ga", 0.0033, 0.0024, 0.0016], ["Ga", 0.1647, 0.3354, 0.002], ["Ga", 0.3307, 0.6738, 0.0009], ["Ga", 0.3362, 0.1689, 0.0001], ["Ga", 0.5004, 0.5002, 0.9986], ["Ga", 0.6628, 0.8334, 0.0013], ["Ga", 0.5024, 0.0012, 0.0006], ["Ga", 0.6659, 0.3358, 0.9982], ["Ga", 0.8283, 0.6671, 0.9981], ["Ga", 0.8321, 0.1679, 0.0004], ["N", 0.1611, 0.667, 0.0141], ["N", 0.3318, 0.0001, 0.0135], ["N", 0.1697, 0.1701, 0.0141], ["N", 0.3339, 0.5031, 0.0132], ["N", 0.499, 0.8353, 0.0149], ["N", 0.5009, 0.3353, 0.0132], ["N", 0.6639, 0.6659, 0.0135], ["N", 0.8347, 0.0026, 0.0138], ["N", 0.6684, 0.171, 0.0137], ["N", 0.833, 0.5024, 0.0122], ["N", 0.9958, 0.8323, 0.0136], ["N", 0.9978, 0.3365, 0.0132], ["Ga", 0.1652, 0.6663, 0.0555], ["Ga", 0.333, 0.9997, 0.0553], ["Ga", 0.1676, 0.1672, 0.0559], ["Ga", 0.3344, 0.5009, 0.0552], ["Ga", 0.4998, 0.8337, 0.056], ["Ga", 0.5006, 0.3339, 0.0551], ["Ga", 0.6666, 0.6661, 0.0552], ["Ga", 0.8335, 0.0005, 0.0556], ["Ga", 0.6669, 0.1677, 0.0553], ["Ga", 0.8336, 0.5005, 0.0544], ["Ga", 0.9991, 0.8322, 0.0553], ["Ga", 0.9993, 0.3344, 0.0553], ["N", 0.0, 0.5, 0.0693], ["N", 0.1667, 0.8333, 0.0693], ["N", 0.0, 0.0, 0.0693], ["N", 0.1667, 0.3333, 0.0693], ["N", 0.3333, 0.6667, 0.0693], ["N", 0.3333, 0.1667, 0.0693], ["N", 0.5, 0.5, 0.0693], ["N", 0.6667, 0.8333, 0.0693], ["N", 0.5, 0.0, 0.0693], ["N", 0.6667, 0.3333, 0.0693], ["N", 0.8333, 0.6667, 0.0693], ["N", 0.8333, 0.1667, 0.0693], ["Ga", 0.0, 0.5, 0.1112], ["Ga", 0.1667, 0.8333, 0.1112], ["Ga", 0.0, 0.0, 0.1112], ["Ga", 0.1667, 0.3333, 0.1112], ["Ga", 0.3333, 0.6667, 0.1112], ["Ga", 0.3333, 0.1667, 0.1112], ["Ga", 0.5, 0.5, 0.1112], ["Ga", 0.6667, 0.8333, 0.1112], ["Ga", 0.5, 0.0, 0.1112], ["Ga", 0.6667, 0.3333, 0.1112], ["Ga", 0.8333, 0.6667, 0.1112], ["Ga", 0.8333, 0.1667, 0.1112], ["N", 0.1667, 0.6667, 0.1249], ["N", 0.3333, 1.0, 0.1249], ["N", 0.1667, 0.1667, 0.1249], ["N", 0.3333, 0.5, 0.1249], ["N", 0.5, 0.8333, 0.1249], ["N", 0.5, 0.3333, 0.1249], ["N", 0.6667, 0.6667, 0.1249], ["N", 0.8333, 1.0, 0.1249], ["N", 0.6667, 0.1667, 0.1249], ["N", 0.8333, 0.5, 0.1249], ["N", 0.0, 0.8333, 0.1249], ["N", 1.0, 0.3333, 0.1249], ["Ga", 0.1667, 0.6667, 0.1668], ["Ga", 0.3333, 1.0, 0.1668], ["Ga", 0.1667, 0.1667, 0.1668], ["Ga", 0.3333, 0.5, 0.1668], ["Ga", 0.5, 0.8333, 0.1668], ["Ga", 0.5, 0.3333, 0.1668], ["Ga", 0.6667, 0.6667, 0.1668], ["Ga", 0.8333, 1.0, 0.1668], ["Ga", 0.6667, 0.1667, 0.1668], ["Ga", 0.8333, 0.5, 0.1668], ["Ga", 0.0, 0.8333, 0.1668], ["Ga", 1.0, 0.3333, 0.1668], ["N", 0.0, 0.5, 0.1805], ["N", 0.1667, 0.8333, 0.1805], ["N", 0.0, 0.0, 0.1805], ["N", 0.1667, 0.3333, 0.1805], ["N", 0.3333, 0.6667, 0.1805], ["N", 0.3333, 0.1667, 0.1805], ["N", 0.5, 0.5, 0.1805], ["N", 0.6667, 0.8333, 0.1805], ["N", 0.5, 0.0, 0.1805], ["N", 0.6667, 0.3333, 0.1805], ["N", 0.8333, 0.6667, 0.1805], ["N", 0.8333, 0.1667, 0.1805], ["Ga", 0.0, 0.5, 0.2224], ["Ga", 0.1667, 0.8333, 0.2224], ["Ga", 0.0, 0.0, 0.2224], ["Ga", 0.1667, 0.3333, 0.2224], ["Ga", 0.3333, 0.6667, 0.2224], ["Ga", 0.3333, 0.1667, 0.2224], ["Ga", 0.5, 0.5, 0.2224], ["Ga", 0.6667, 0.8333, 0.2224], ["Ga", 0.5, 0.0, 0.2224], ["Ga", 0.6667, 0.3333, 0.2224], ["Ga", 0.8333, 0.6667, 0.2224], ["Ga", 0.8333, 0.1667, 0.2224], ["N", 0.1667, 0.6667, 0.2361], ["N", 0.3333, 1.0, 0.2361], ["N", 0.1667, 0.1667, 0.2361], ["N", 0.3333, 0.5, 0.2361], ["N", 0.5, 0.8333, 0.2361], ["N", 0.5, 0.3333, 0.2361], ["N", 0.6667, 0.6667, 0.2361], ["N", 0.8333, 1.0, 0.2361], ["N", 0.6667, 0.1667, 0.2361], ["N", 0.8333, 0.5, 0.2361], ["N", 0.0, 0.8333, 0.2361], ["N", 1.0, 0.3333, 0.2361], ["H", 0.3333, 1.0, 0.2579], ["H", 0.1667, 0.1667, 0.2579], ["H", 0.3333, 0.5, 0.2579], ["H", 0.5, 0.8333, 0.2579], ["H", 0.6667, 0.6667, 0.2579], ["H", 0.6667, 0.1667, 0.2579], ["H", 0.8333, 0.5, 0.2579], ["H", 0.0, 0.8333, 0.2579], ["H", 1.0, 0.3333, 0.2579], ["Mg", 0.3054, 0.1729, 0.7189], ["La", 0.8299, 0.5062, 0.926], ["O", 0.1971, 0.7838, 0.752], ["O", 0.3767, 0.5958, 0.9131], ["O", 0.662, 0.8165, 0.6401], ["O", 0.3136, 0.6687, 0.9625], ["Mg", 0.9975, 0.3288, 0.9433], ["O", 0.663, 0.3322, 0.9586], ["O", 0.1575, 0.8406, 0.9605], ["O", 0.3439, 0.9465, 0.9091], ["O", 0.9849, 0.2315, 0.8413], ["O", 0.0537, 0.755, 0.8286], ["Mg", 0.1746, 0.1802, 0.9456], ["La", 0.4732, 0.3058, 0.919], ["Mg", 0.9891, 0.8371, 0.942], ["O", 0.0049, 0.7247, 0.9101], ["O", 0.8221, 0.5181, 0.8638], ["Mg", 0.1271, 0.9457, 0.8158], ["La", 0.8194, 0.3431, 0.6695], ["La", 0.2667, 0.4619, 0.8757], ["O", 0.1744, 0.6043, 0.8722], ["La", 0.2497, 0.235, 0.7788], ["O", 0.7799, 0.9932, 0.7527], ["Mg", 0.065, 0.6639, 0.7235], ["O", 0.794, 0.5341, 0.7777], ["O", 0.4904, 0.5798, 0.8527], ["La", 0.6642, 0.9741, 0.6748], ["Mg", 0.1008, 0.3915, 0.8137], ["La", 0.0773, 0.1264, 0.6718], ["O", 0.8722, 0.6807, 0.6409], ["Mg", 0.2115, 0.6209, 0.7647], ["O", 0.5791, 0.7472, 0.7994], ["La", 0.4774, 0.329, 0.6658], ["Mg", 0.6725, 0.6164, 0.7863], ["O", 0.3823, 0.8916, 0.8309], ["O", 0.5121, 0.6954, 0.6922], ["O", 0.5122, 0.9461, 0.7699], ["Mg", 0.3641, 0.7354, 0.7082], ["O", 0.4873, 0.4954, 0.9587], ["Mg", 0.4131, 0.5336, 0.8116], ["O", 0.0185, 0.9876, 0.787], ["O", 0.4537, 0.9408, 0.706], ["O", 0.8622, 0.9026, 0.913], ["O", 0.8227, 0.6726, 0.9584], ["La", 0.7561, 0.6934, 0.6789], ["O", 0.2602, 0.3477, 0.8252], ["O", 0.1188, 0.0233, 0.8551], ["O", 0.114, 0.1314, 0.7259], ["O", 0.5062, 0.0151, 0.962], ["O", 0.4991, 0.9881, 0.6434], ["La", 0.6198, 0.6963, 0.9262], ["La", 0.8573, 0.3321, 0.8623], ["O", 0.178, 0.6666, 0.6902], ["La", 0.4798, 0.0566, 0.8708], ["O", 0.7162, 0.2488, 0.7647], ["O", 0.4797, 0.4473, 0.7802], ["La", 0.9272, 0.8954, 0.7397], ["Mg", 0.8404, 0.9956, 0.9482], ["Mg", 0.4766, 0.5685, 0.7269], ["O", 0.0067, 0.5149, 0.6424], ["Mg", 0.6515, 0.7486, 0.8378], ["Mg", 0.4828, 0.657, 0.6522], ["Mg", 0.4335, 0.8019, 0.8019], ["O", 0.2948, 0.1046, 0.6807], ["La", 0.9885, 0.1013, 0.881], ["O", 0.4238, 0.3777, 0.7147], ["Mg", 0.1966, 0.7022, 0.8359], ["O", 0.813, 0.9225, 0.8486], ["La", 0.5253, 0.1291, 0.7996], ["La", 0.9876, 0.266, 0.731], ["O", 0.6407, 0.5236, 0.903], ["La", 0.2161, 0.7089, 0.9206], ["Mg", 0.3661, 0.949, 0.7432], ["O", 0.4054, 0.1452, 0.75], ["O", 0.3884, 0.6629, 0.7454], ["Mg", 0.878, 0.5796, 0.8188], ["O", 0.7673, 0.1774, 0.7064], ["O", 0.9974, 0.4951, 0.9571], ["O", 0.6765, 0.6853, 0.7436], ["O", 0.236, 0.2472, 0.9059], ["O", 0.6929, 0.4383, 0.694], ["O", 0.0837, 0.333, 0.6838], ["Mg", 0.6642, 0.1638, 0.9436], ["O", 0.7368, 0.6374, 0.8277], ["O", 0.9889, 0.3047, 0.9022], ["Mg", 0.5946, 0.8071, 0.7583], ["O", 0.671, 0.8465, 0.9626], ["O", 0.0145, 0.0134, 0.9615], ["O", 0.1833, 0.8622, 0.6417], ["O", 0.0499, 0.2719, 0.7793], ["O", 0.2658, 0.6049, 0.8055], ["O", 0.3075, 0.6113, 0.6379], ["Mg", 0.8866, 0.4213, 0.7763], ["Mg", 0.0448, 0.7038, 0.6628], ["O", 0.655, 0.2215, 0.9039], ["O", 0.3305, 0.1637, 0.9597], ["Mg", 0.3355, 0.9946, 0.9489], ["O", 0.8332, 0.164, 0.9593], ["O", 0.5334, 0.523, 0.6397], ["O", 0.0273, 0.4889, 0.7451], ["O", 0.6724, 0.1461, 0.8359], ["O", 0.9574, 0.4521, 0.8152], ["O", 0.4722, 0.2737, 0.865], ["Mg", 0.3423, 0.9561, 0.669], ["La", 0.9327, 0.7749, 0.8675], ["O", 0.258, 0.2546, 0.6314], ["Mg", 0.6634, 0.0813, 0.7418], ["Mg", 0.1604, 0.5176, 0.6649], ["Mg", 0.3227, 0.509, 0.9507], ["O", 0.6438, 0.3056, 0.6391], ["O", 0.1595, 0.3337, 0.9616], ["Mg", 0.6186, 0.4858, 0.8596], ["Mg", 0.292, 0.2032, 0.8458], ["La", 0.6237, 0.3924, 0.7426], ["O", 0.8395, 0.1547, 0.6429], ["La", 0.8637, 0.0612, 0.8064], ["O", 0.8697, 0.9436, 0.6902], ["O", 0.9604, 0.7346, 0.7022], ["O", 0.3122, 0.1157, 0.8104]]}, "definitions": "The barrier for holes is the channel's valence edge less the insulator's, and that for electrons is the insulator's conduction edge less the channel's. By our own rule, the glass's valence edge passes over one filled level for every 20 anions, which in oxides usually puts it 0.2 to 0.7 eV under the highest, and with nitrogen can put it further. Its conduction edge passes over up to as many empty levels that are spread over fewer than ten atoms.", "run_times": ["r²SCAN and HSE06 on the channel's crystal (4 atoms): 11 s on 16 vCPUs (Intel Xeon).", "melt, quench and vibrations of the glass with PET-MAD, 6 runs (110 atoms): 2,169 to 2,348 s each on 4 vCPUs (AMD EPYC).", "r²SCAN relaxation of the glass in the DFT code, 6 runs (110 atoms): 108 to 551 s each on 16 vCPUs (AMD EPYC).", "levels of the glass in the DFT code, once with HSE06 and twice with dielectric-dependent PBE0, 6 runs (110 atoms): 311 to 497 s each on 16 vCPUs (AMD EPYC).", "melt and quench of the insulator on the channel with PET-MAD, 10 runs (287 atoms): 1,175 to 1,809 s each on 16 vCPUs (AMD EPYC).", "r²SCAN relaxation of the stack in the DFT code, 10 runs (377 atoms): 331 to 1,487 s each on 16 vCPUs (AMD EPYC, Intel Xeon)."]}